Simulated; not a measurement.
{"formula": "Bi2RuO5", "space_group": "P2_1/c", "property": "a calculation that gave no result", "of": {"calculation": "the electrons' response", "settings": {"functional": "hse06"}}, "method": {"name": "the electrons' response in HSE06, for the crystal as relaxed in r²SCAN", "program": "dft"}, "notes": ["The remaining notes are on the crystal's structure and ground state.", "The magnetic orders were compared without spin–orbit coupling, which is strong on Ru, and can change which is lowest.", "r²SCAN can choose the wrong magnetic order, or give one to a crystal that really has none."], "caution": "The crystal's structure or ground state is in some doubt; see the notes after the results.", "structure": {"cell": {"a": 3.893, "b": 15.271, "c": 7.948, "beta": 93.95}, "sites": [["Bi", "4e", 0.1831, 0.2454, 0.3205], ["Bi", "4e", 0.2488, 0.5758, 0.8661], ["Ru", "4e", 0.2404, 0.5672, 0.4175], ["O", "4e", 0.1432, 0.172, 0.5808], ["O", "4e", 0.205, 0.5013, 0.212], ["O", "4e", 0.242, 0.6422, 0.6289], ["O", "4e", 0.2569, 0.0458, 0.063], ["O", "4e", 0.2714, 0.6774, 0.2822]], "relaxed_in": "r²SCAN", "starting_structure": "a calculated one from the Alexandria database"}, "ground_state": {"method": "r²SCAN", "program": "dft", "energy_above_hull_meV_per_atom": 97, "magnetic_order": "antiferromagnetic"}, "notes_on_the_results": {"notes": ["It was stopped before it finished.", "The remaining notes are on the crystal's structure and ground state.", "The crystal's relaxation began in space group Pnma with 32 atoms in the primitive cell, and didn't keep that symmetry.", "The ground state's band edges weren't searched for again with spin–orbit coupling, so its gap with that may be too wide.", "Without a U, the gap in r²SCAN of a compound with moments on an open d shell can be several times too narrow."]}, "run_times": {"this_calculation": ["HSE06 single point (64 atoms, 8 k-points, spin-polarised): 11 min on 16 vCPUs (Intel Xeon).", "HSE06 DFPT permittivity and Born charges with their ground state, unfinished (64 atoms, 8 k-points, spin-polarised): 10 h on 32 vCPUs (Intel Xeon).", "Together these used 325 vCPU-hours."]}}